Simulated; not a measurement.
{"formula": "RuAgSn4", "space_group": "I4/mcm", "property": "optical response and colour of a metal", "method": {"name": "r²SCAN", "program": "dft", "known_error": "In our tests on 21 metals, its reflectance near 633 nm missed the measured one by 4 percentage points in the median, but by 19 to 28 in copper, TiN and AuAl₂, and in an earlier test by 38 in VN."}, "notes": ["The spectrum is that of independent particles, without local fields or spin–orbit coupling. The free electrons' damping isn't calculated, but taken as 0.1 eV. The transitions between bands are smeared by 0.1 eV, and their lifetimes, which would smooth peaks and dips, are left out.", "A reflectance is a flat surface's at normal incidence, and the colour is that of its mirror reflection in daylight. They and ε are means over polarisations. The film is free-standing and has that mean ε, and the sunlight is AM1.5G. The sphere is far smaller than the wavelength, and a value for a range is a mean over photon energy. The dip is the lowest clear local minimum from 390 to 750 nm, and its place is only rough.", "The lowest plasmon is taken as the first energy at which ε₁ rises through zero with an ε₂ under 2, or under 5 if that zero is sharp. The strongest peak of energy loss can lie far higher. Over 8 eV ε₁ often grazes zero, so the plasmon can be many eV wide, and another zero could have counted. Its energy hasn't been tested against measurement.", "The remaining notes are on the crystal's structure and ground state.", "r²SCAN puts grey tin, the reference for Sn, about 0.1 eV per atom too far below white tin, the metal (against the real difference in Mehl et al., arXiv:2010.07168). So a metal's formation energy can be about 0.1 eV too high for each Sn atom, as our fit to measured intermetallics also finds, with a wide scatter. That changes its energy above the hull only where elemental Sn is a competing phase."], "structure": {"cell": {"a": 6.698, "c": 11.449}, "sites": [["Ru", "4a", 0, 0, 0.25], ["Ag", "4c", 0, 0, 0], ["Sn", "16l", 0.1568, 0.6568, 0.1402]], "relaxed_in": "r²SCAN", "starting_structure": "a calculated one, made by putting other elements into a structure from the Materials Project or the Crystallography Open Database and relaxing it with the learned potential PET-OMat"}, "values": {"unscreened_plasma_energy_of_free_electrons_eV": 3.6, "least_unscreened_plasma_energy_over_polarisations_eV": 3.46, "polarisation_of_plasmon_and_onset": "along c", "lowest_plasmon_eV": 13.89, "interband_onset_eV": null, "reflectance_percent": {"450 nm": 57, "550 nm": 55, "633 nm": 54, "650 nm": 53}, "permittivity_at_633_nm": {"ε1": 14, "ε2": 26}, "dip_in_reflectance": {"wavelength_nm": 690, "reflectance_percent": 52}, "interband_ε2": {"0.5 eV": 28, "0.75 eV": 27, "1 eV": 32, "1.25 eV": 28, "1.5 eV": 24, "2 eV": 27, "3 eV": 24, "5 eV": 9.5}, "colour_CIELAB": {"L*": 79, "a*": -1, "b*": -1, "C*": 2}, "sunlight_absorbed_by_an_opaque_piece_percent": 45, "daylight_through_a_10_nm_film_percent": 15, "width_of_hyperbolic_range_eV": 0.0, "absorption_of_a_small_sphere_in_water_um2_per_um3": {"400 to 700 nm": 8.9, "700 to 1350 nm": 4.0}, "mean_interband_ε2_from_800_to_2500_nm": 28}, "ground_state": {"method": "r²SCAN", "program": "dft", "energy_above_hull_meV_per_atom": 56, "magnetic_order": "none"}, "notes_on_the_results": {"notes": ["The free electrons' plasma energy is 3.60 eV (3.5 across c and 3.9 along c). The plasmon is given for light polarised along c, where the crystal conducts best. That polarisation's ε₁ first rises through zero at 0.66 eV, but with an ε₂ of 40 that is too damped to count as a plasmon. The lowest zero that is sharp, or has little loss, is the plasmon at 13.89 eV.", "Up to 8 eV, the mean ε₂ of the transitions between bands has local peaks of 32 at 1.0 eV and 30 at 2.4 eV. For light polarised along c, the ε₂ of the transitions between bands is already over 1 at 0.3 eV, the lowest energy that is looked at, so no onset is given. A clear window, in which it stays under 1 just above the plasmon, is looked for only where the plasmon lies under 5 eV.", "At 633 nm, depending on the polarisation, it reflects 55% across c and 52% along c, a contrast of 3 points.", "The absorption of a small sphere of it in water has no strong, clear peak between 0.5 and 5 eV, but rises to 49 μm² per μm³ by 5 eV. The sphere's plasmon needs ε₁ near −3.5 and a small ε₂.", "From 2.69 eV to 3.02 eV, ε₁ is negative for one polarisation and positive for another, and that is the widest of several such stretches. But to count as hyperbolic it has to be larger in size than ε₂ in both, and no such range is 0.05 eV wide. Within that stretch it comes nearest at 2.84 eV, where ε is −1.8 + 26i across c and 6.3 + 24i along c."]}, "run_times": {"this_property": ["r²SCAN single point with independent-particle optics (12 atoms, 245 k-points, 175 bands, k·p interpolation between the k-points): 1.8 min on 4 vCPUs (AMD EPYC)."]}}